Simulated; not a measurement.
{"formula": "RuMo2Te4", "space_group": "P1", "property": "orbital make-up of the electronic states", "method": {"name": "r²SCAN+rVV10, with Löwdin's projections of the states", "program": "our DFT code", "known_error": "In our tests on 61 crystals, our DFT code and VASP agreed within 0.05 eV on a centre and 1 point on a share nine times in ten, but another choice of orbitals often changes a share by 10 to 60% of itself, and typically moves a centre by 0.1 eV, or by 0.3 for an early metal's d and 0.7 for a metal's p."}, "notes": ["Our DFT code projects the states on free atoms' orbitals, made orthogonal by Löwdin's method, and our own script averages over energy, so counts and shares are approximate.", "A shell's centre is the mean energy of the middle 80% of its filled states, over all its element's atoms, and its marks are the means around their 10% and 90% points. Its count includes its share of the bonds, so a formally empty shell has one too.", "Energies are from the valence-band top, and states are counted down to −12 eV, or −17 for Mo 4d, Te 5s and Te 5p. A shell may have gaps between its marks, so its centre is a mean and needn't be a level. Weight in a distant band can pull a mark far out, and the centre too.", "The shares of the highest filled and the lowest empty state are means over any states that are degenerate with them. Those within 0.3 eV can differ, since a flatter band nearby can outweigh that state.", "The rest of the states lies in shells that aren't named, such as most elements' outer s, or in no orbital, as between the atoms. Most metals' empty p shells aren't projected on, so their neighbours' counts and shares take in part of that weight.", "These states are calculated without spin–orbit coupling, which would split Te 5p, and could mix or swap the make-up of the band edges.", "The remaining notes are on the crystal's structure and ground state.", "The ground state's two gaps alone don't show whether spin–orbit coupling has inverted the bands.", "With spin–orbit coupling a gap in r²SCAN+rVV10 is usually too narrow, unless the bands are inverted, so it needn't be nearer the real one than the gap without."], "caution": "The crystal's structure or ground state is in some doubt; see the notes after the results.", "structure": {"cell": {"a": 7.051, "b": 7.095, "c": 7.111, "alpha": 92.85, "beta": 93.66, "gamma": 94.91}, "sites": [["Ru", "1a", 0, 0, 0], ["Ru", "1a", 0.13, 0.6917, 0.1632], ["Mo", "1a", 0.0845, 0.4937, 0.8184], ["Mo", "1a", 0.2976, 0.8293, 0.8626], ["Mo", "1a", 0.7915, 0.653, 0.9496], ["Mo", "1a", 0.9589, 0.7896, 0.6578], ["Te", "1a", 0.1654, 0.1287, 0.6881], ["Te", "1a", 0.2814, 0.6252, 0.522], ["Te", "1a", 0.33, 0.0272, 0.2009], ["Te", "1a", 0.4191, 0.5072, 0.0341], ["Te", "1a", 0.6686, 0.9776, 0.7855], ["Te", "1a", 0.7424, 0.4486, 0.6138], ["Te", "1a", 0.8242, 0.8535, 0.2853], ["Te", "1a", 0.9182, 0.3547, 0.1436]], "relaxed_in": "r²SCAN+rVV10", "starting_structure": "a calculated one from the Materials Project"}, "values": {"filled_shells": {"Ru 4d": {"electrons_per_atom": 7.3, "centre_eV": -3.18, "lower_mark_eV": -5.3, "upper_mark_eV": -1.3}, "Mo 4d": {"electrons_per_atom": 5.3, "centre_eV": -2.7, "lower_mark_eV": -5.9, "upper_mark_eV": -0.8}, "Te 5s": {"electrons_per_atom": 1.8, "centre_eV": -11.58, "lower_mark_eV": -12.4, "upper_mark_eV": -7.3}, "Te 5p": {"electrons_per_atom": 4.1, "centre_eV": -3.23, "lower_mark_eV": -5.4, "upper_mark_eV": -1.0}}, "shares_within_0.3_eV_of_the_valence_band_top_percent": {"Te 5p": 47, "Mo 4d": 35, "Ru 4d": 13, "Te 5s": 1, "the rest": 3}, "shares_within_0.3_eV_of_the_conduction_band_bottom_percent": {"Ru 4d": 40, "Te 5p": 28, "Mo 4d": 26, "Te 5s": 2, "the rest": 4}, "shares_of_the_highest_filled_state_percent": {"Te 5p": 66, "Mo 4d": 21, "Ru 4d": 9, "Te 5s": 1, "the rest": 3}, "shares_of_the_lowest_empty_state_percent": {"Ru 4d": 40, "Te 5p": 31, "Mo 4d": 23, "Te 5s": 2, "the rest": 4}}, "ground_state": {"method": "r²SCAN+rVV10", "program": "our DFT code", "energy_above_hull_meV_per_atom": 34, "magnetic_order": "none"}, "notes_on_the_results": {"notes": ["The remaining notes are on the crystal's structure and ground state.", "The crystal lies 34 meV per atom above another structure of this formula, one built by analogy with a form of RuMo₂Se₄, in space group P-1.", "In r²SCAN+rVV10, a gap as narrow as this crystal's is often half the real one, or less."]}, "run_times": {"this_property": ["Our DFT code, r²SCAN+rVV10 single point with density of states (14 atoms, 4×4×4 k-mesh, 8×8×8 k-mesh for the density of states): 2.9 min on 16 vCPUs (AMD EPYC)."]}}